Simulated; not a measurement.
{"formula": "Fe5Ir", "space_group": "Cmmm", "property": "Mössbauer parameters", "of": {"nucleus": "193Ir"}, "method": {"name": "r²SCAN", "program": "dft", "known_error": "These runs use the DFT code's usual PAW data, as the ground state did."}, "notes": ["The hyperfine field rests on the calculated magnetic order, leaves out its orbital and dipolar parts, which can be as large, and isn't given as a value. It has hardly been tested at this nucleus, and may be several times off.", "Spin–orbit coupling is left out, which can move the gradients at and beside Ir. In our tests it moved some heavy elements' by next to nothing, and Bi's in Bi₂Se₃ by over half.", "The gradients are those of the magnetic state, whose order, uneven filling of the orbitals or slight distortion can give a site a gradient or an asymmetry that the structure's symmetry forbids.", "The remaining notes are on the crystal's structure and ground state.", "r²SCAN puts the magnetic metals Cr, Fe and Co too low in energy beside many of their compounds, so one that has been made can seem unstable, most of all where that element is among its competing phases.", "The magnetic orders were compared without spin–orbit coupling, which is strong on Ir, and can change which is lowest.", "r²SCAN can give a metal moments that are too large, or that the real one lacks, and can choose the wrong order."], "values": {"sites": {"Ir": {"isomer_shift_mm_per_s": 0.87, "quadrupole_splitting_mm_per_s": -0.31, "Vzz_1e21_V_per_m2": -1.9, "asymmetry": 0.61, "Vzz_axis": "along c", "contact_hyperfine_field_T": null}}}, "structure": {"cell": {"a": 4.121, "b": 8.767, "c": 4.106}, "sites": [["Fe", "2a", 0, 0, 0], ["Fe", "4i", 0, 0.3301, 0], ["Fe", "4j", 0, 0.168, 0.5], ["Ir", "2c", 0.5, 0, 0.5]], "relaxed_in": "r²SCAN", "starting_structure": "a calculated one from the Alexandria database"}, "ground_state": {"method": "r²SCAN", "program": "dft", "energy_above_hull_meV_per_atom": 2, "magnetic_order": "ferromagnetic"}, "notes_on_the_results": {"notes": ["The parameters are for atoms at rest. Velocities are for the γ ray of 73 keV. The splitting has the sign of eQVzz, for the ground level's tabulated quadrupole moment Q of +751 mb (Stone, IAEA, INDC(NDS)-0833, 2021).", "At Ir the calculation gives a contact hyperfine field of −188.8 T, counted as positive along the crystal's net spin moment.", "By Löwdin's projections in the DFT code, Ir's d orbitals hold 8.14 electrons, and dxy + dx²−y² − (dxz + dyz)/2 − dz² is −0.02, with z along the axis of Vzz. These counts move charge from anions to cations, so they compare only between sites with like neighbours, and to about 0.03 electron. A positive imbalance makes Vzz more positive, but uneven p orbitals, which aren't counted, often outweigh it.", "The isomer shift is against Ir metal, from the density at the nucleus by a straight line that is fitted to the measured shifts of 7 sites. So few sites make the known error itself unsure, and five of them are complex ions, which we calculated in salts of our own choice."]}, "run_times": {"this_property": ["r²SCAN single point with electric field gradients (6 atoms, 5,400 k-points, spin-polarised): 2.0 min on 16 vCPUs (Intel Xeon).", "r²SCAN single point with electric field gradients on a coarser k-mesh as a check (6 atoms, 2,560 k-points, spin-polarised): 3.7 min on 4 vCPUs (Intel Xeon).", "r²SCAN single point (6 atoms, 1,152 k-points, spin-polarised): 70 s on 4 vCPUs (AMD EPYC).", "Together these used 51 vCPU-minutes."]}}